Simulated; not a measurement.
{"formula": "YNi4In", "space_group": "F-43m", "property": "Bader charges", "method": {"name": "r²SCAN, with Bader's analysis of the density", "program": "our DFT code", "known_error": "In our tests on over 100 crystals, our DFT code's and VASP's mean charges of an element differed by 0.01 e in the median, and by about 0.3 e at most, in perchlorates, where our DFT code's match a calculation with all the electrons."}, "notes": ["A Bader charge is not an oxidation state: in a salt it's usually smaller, and in an alloy it also counts how the atoms share the space.", "Our own script averages the atoms' charges, and gives any maximum of the density on a bond between two like atoms of a non-metal or metalloid to those atoms.", "Electrons between the atoms, as in an electride, count as an atom's unless the density has a maximum there."], "structure": {"cell": {"a": 6.989}, "sites": [["Y", "4a", 0, 0, 0], ["Ni", "16e", 0.6238, 0.6238, 0.6238], ["In", "4c", 0.25, 0.25, 0.25]], "relaxed_in": "r²SCAN", "starting_structure": "a calculated one from the Materials Cloud three-dimensional crystals database, as copied in the data set Massive Atomic Diversity"}, "values": {"mean_charges_e": {"Y": 1.59, "Ni": -0.45, "In": 0.23}, "mean_basin_volumes_Å3": {"Y": 13.5, "Ni": 13.5, "In": 17.7}}, "ground_state": {"method": "r²SCAN", "program": "our DFT code", "energy_above_hull_meV_per_atom": 0, "magnetic_order": "none"}, "run_times": {"this_property": ["Our DFT code, r²SCAN single point with Bader charges (6 atoms, 1,024 k-points): 16 s on 4 vCPUs (AMD EPYC)."]}}